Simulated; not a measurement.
{"material": "amorphous SiO₂/largely crystalline HfO₂ with an oxide layer of 75% Lu and 25% Nb", "family": "dipole layers between amorphous silica and largely crystalline hafnia", "design": {"dopant": "Lu", "codopant": "Nb", "share": 25}, "added_cations_1e14_per_cm2": {"Lu": 5.44, "Nb": 1.81}, "method": "Learned potentials made this structure. NEP89 quenched the two films, and PET-MAD relaxed them, and then, with every mass set to 25 u, melted the middle of the stack at 5000 K, held it at 3200 K for 4.5 ps, cooled it to 1400 K in 9 ps and then to 100 K, and relaxed it. r²SCAN at 500 eV (PAW, Γ point, dipole correction) then relaxed it for up to 12 steps, towards 0.12 eV/Å. Atoms tagged 0 stayed where the potentials put them, and those tagged 2 moved as one body. The undoped stacks' and crystalline oxides' values were calculated beforehand in the DFT code, with the same PAW files. A threshold shift is the vacuum step of a blank, which is the same stack with a layer of HfO₂, less this stack's.", "check_against_measurements": "This method missed its check: for six elements, differences between mean shifts were 0.32 V off, where 0.25 was allowed and predicting no change gives 0.44. That supports a large change's direction, and not its size. The other quantities are unchecked. No measured shift was compared for Lu. No measured shift was compared for Nb.", "limits": "There is no silicon channel, gate metal or fixed charge, and the layer was put at the interface by hand. The potentials have no explicit long-range electrostatics. PET-MAD's energies favour large dipoles more than r²SCAN's do, so it probably exaggerates differences between layers. The slab's free faces can set its gap. The melt's height is fixed by an assumed volume for each oxide, which the added thickness mostly repeats.", "note": "This is one small glass. Its step scatters from glass to glass by 0.6 to 1.2 V, depending on the layer, so only the mean of many is a prediction. A state's shares are as the DFT code divides it among the atoms, and another division would give other shares.", "zero_of_the_shifts": "The blank only adds HfO₂ to HfO₂, which should shift nothing, yet its vacuum step lies 0.26 ± 0.05 V from that of the stack with no layer, for an unknown cause. So the zero of these shifts is unsure by about that much, and those from the blank were mostly more negative than the measured ones. This layer's mean shift is negative from the blank and positive from the stack with no layer, so the calculation doesn't show which way it moves a threshold.", "threshold_shift_of_all_cells_V": {"mean": -0.088, "standard_error": 0.078, "cells": 126, "mean_from_the_stack_with_no_layer": 0.186}, "r2SCAN": {"vacuum_step_hafnia_less_silica_eV": -1.343, "slab_gap_eV": 4.282, "highest_filled_state_shares": {"O": 0.89, "Si": 0.01, "Hf": 0.01, "Lu": 0.09, "Nb": 0.0}, "lowest_empty_state_shares": {"O": 0.4, "Si": 0.0, "Hf": 0.28, "Lu": 0.03, "Nb": 0.29}, "threshold_shift_V": 0.114, "largest_force_left_eV_per_angstrom": 0.435, "dopants": {"Lu": {"effective_coordination_number": 4.84, "oxygen_bond_angstrom": 2.154, "share_of_its_oxygens_on_Si": 0.39, "share_of_its_oxygens_on_Hf": 0.35}, "Nb": {"effective_coordination_number": 3.9, "oxygen_bond_angstrom": 1.867, "share_of_its_oxygens_on_Si": 0.0, "share_of_its_oxygens_on_Hf": 0.25}}, "Si_O_Si_bridges": 44, "oxygens_on_one_Si": 8, "O_O_bonds": 0}, "structure_from_the_learned_potentials": {"cell_angstrom": [10.5, 10.5, 29.0], "elements": "O Si O O Si Si O O O O O Si O Si O Si O O Si O O O O Si Si O Si O Si O Si O O O Si Si O O Si O O O Si O Si O Si Si Si O O O Si Si O O O Si O O O O O O O Si O O O O O O O O O Hf Hf O O O O O O O O Hf O O O O O O O Hf O O O O O O Hf Hf O O O O Hf O Hf Hf O O O Hf Hf O O O O Hf O O O Hf O Hf O O O Hf Hf Hf O Hf O Hf O Hf Hf Hf Hf O O Hf Lu O Lu O O O O O Lu O Lu O O O O O Lu Lu Nb O O Nb", "tags": "1000001100100110001011011011110010101011100100010011000011100010000010102122111222221221122212122111122111111221111212211121222222222211112211111111111111111111111111", "positions_angstrom": [[8.262, 9.512, 9.481], [5.124, 1.172, 6.096], [5.323, 3.706, 8.434], [8.865, 1.651, 5.799], [7.66, 2.62, 6.318], [10.136, 1.412, 6.77], [4.643, 1.306, 12.207], [3.985, 0.449, 10.016], [8.237, 4.099, 6.066], [4.528, 6.225, 8.44], [10.073, 9.377, 11.512], [8.641, 9.618, 7.926], [7.549, 8.554, 5.075], [4.786, 1.299, 13.814], [5.729, 0.077, 14.252], [0.167, 6.698, 8.461], [8.772, 8.165, 7.224], [3.753, 8.69, 8.902], [2.948, 10.014, 9.255], [9.89, 0.076, 7.648], [8.885, 2.987, 10.282], [2.796, 3.348, 12.297], [0.75, 8.021, 7.664], [9.67, 7.842, 11.338], [0.618, 10.499, 11.042], [2.434, 0.303, 7.96], [7.165, 8.78, 10.435], [8.04, 7.826, 11.39], [2.114, 4.098, 10.995], [3.357, 4.462, 9.957], [5.025, 7.752, 8.485], [9.002, 6.321, 5.256], [6.18, 1.74, 10.13], [10.246, 2.674, 7.798], [8.283, 3.465, 11.769], [6.013, 2.256, 8.631], [8.394, 2.406, 13.012], [3.163, 4.462, 7.037], [10.23, 2.535, 9.508], [1.341, 5.316, 11.767], [6.223, 9.858, 11.203], [3.552, 1.296, 5.716], [1.809, 5.321, 6.735], [1.145, 0.758, 12.341], [9.44, 5.14, 6.284], [1.423, 5.681, 8.288], [2.34, 0.419, 6.35], [0.014, 5.475, 12.729], [8.935, 7.883, 5.616], [7.305, 10.165, 7.202], [1.762, 9.649, 10.26], [9.288, 4.716, 12.066], [4.047, 4.688, 8.429], [1.264, 8.144, 6.115], [5.156, 1.198, 7.734], [0.493, 4.634, 6.014], [6.192, 7.848, 9.571], [5.285, 0.64, 10.903], [10.475, 1.006, 9.964], [9.471, 5.82, 7.762], [0.996, 1.225, 5.945], [10.416, 8.448, 5.212], [10.216, 7.086, 12.671], [2.024, 6.709, 5.868], [6.22, 2.295, 5.606], [6.49, 9.203, 6.154], [7.465, 2.416, 7.922], [5.609, 8.139, 7.009], [10.232, 7.15, 9.954], [2.268, 9.375, 5.828], [1.029, 3.326, 10.085], [5.518, 10.246, 5.419], [4.52, 5.058, 23.875], [0.446, 8.583, 20.201], [7.004, 10.307, 22.108], [8.479, 3.308, 23.494], [7.014, 8.467, 18.674], [3.122, 8.618, 19.969], [8.346, 5.112, 20.209], [1.754, 3.304, 22.109], [4.522, 8.556, 23.872], [7.001, 3.308, 22.112], [9.727, 3.316, 21.907], [4.522, 1.557, 23.872], [0.966, 5.031, 16.665], [5.889, 5.058, 22.402], [4.48, 10.309, 21.915], [8.518, 1.806, 16.575], [8.179, 6.838, 18.221], [1.754, 6.804, 22.111], [2.08, 1.552, 23.922], [9.774, 1.56, 23.861], [8.381, 10.026, 17.886], [0.641, 5.055, 22.394], [0.437, 1.54, 15.588], [7.334, 8.559, 23.923], [2.079, 5.052, 23.924], [0.442, 10.473, 18.312], [3.03, 10.363, 17.993], [3.185, 1.488, 20.159], [1.822, 1.527, 18.721], [0.644, 8.553, 22.392], [4.476, 6.81, 21.916], [5.648, 5.032, 20.301], [8.399, 8.631, 20.081], [3.264, 4.988, 19.69], [4.488, 3.22, 19.774], [2.888, 6.985, 18.086], [6.97, 1.483, 18.077], [0.644, 1.554, 22.391], [7.335, 1.556, 23.922], [5.511, 2.733, 14.068], [5.664, 8.574, 20.27], [9.512, 10.396, 19.791], [2.577, 4.914, 17.755], [2.08, 8.556, 23.922], [5.964, 1.376, 16.405], [7.003, 6.807, 22.112], [1.757, 10.305, 22.106], [9.659, 6.802, 19.725], [6.061, 3.334, 18.403], [4.814, 5.913, 13.696], [9.773, 5.06, 23.868], [9.661, 3.464, 19.739], [9.774, 8.556, 23.863], [8.48, 6.806, 23.496], [4.474, 3.313, 21.917], [9.727, 6.808, 21.907], [7.332, 5.057, 23.925], [3.225, 3.303, 23.501], [8.48, 10.306, 23.492], [5.892, 1.557, 22.401], [9.73, 10.308, 21.907], [3.227, 10.304, 23.498], [5.749, 10.119, 18.226], [7.037, 5.149, 18.738], [3.207, 2.968, 18.09], [4.218, 6.825, 19.779], [3.226, 6.803, 23.501], [5.892, 8.558, 22.4], [4.359, 10.287, 19.804], [0.26, 7.217, 18.04], [0.512, 2.986, 18.214], [1.639, 8.61, 18.502], [0.502, 6.862, 15.708], [4.971, 8.203, 15.883], [4.605, 10.286, 16.242], [8.488, 1.649, 19.574], [0.486, 9.041, 16.172], [8.731, 10.167, 14.95], [0.441, 1.557, 20.306], [3.388, 1.1, 14.631], [4.999, 4.134, 12.576], [0.367, 5.113, 20.18], [7.43, 1.426, 14.663], [8.655, 4.077, 17.95], [6.78, 4.032, 11.631], [0.113, 5.097, 14.304], [2.406, 7.138, 14.966], [5.706, 1.457, 20.137], [10.002, 3.46, 16.416], [1.674, 1.976, 13.781], [4.146, 6.652, 15.253], [5.714, 6.805, 18.422], [4.043, 5.185, 16.432], [9.831, 0.022, 16.304]]}, "structure_after_r2SCAN": {"cell_angstrom": [10.5, 10.5, 29.0], "elements": "O Si O O Si Si O O O O O Si O Si O Si O O Si O O O O Si Si O Si O Si O Si O O O Si Si O O Si O O O Si O Si O Si Si Si O O O Si Si O O O Si O O O O O O O Si O O O O O O O O O Hf Hf O O O O O O O O Hf O O O O O O O Hf O O O O O O Hf Hf O O O O Hf O Hf Hf O O O Hf Hf O O O O Hf O O O Hf O Hf O O O Hf Hf Hf O Hf O Hf O Hf Hf Hf Hf O O Hf Lu O Lu O O O O O Lu O Lu O O O O O Lu Lu Nb O O Nb", "tags": "1000001100100110001011011011110010101011100100010011000011100010000010102122111222221221122212122111122111111221111212211121222222222211112211111111111111111111111111", "positions_angstrom": [[8.273, 9.479, 9.474], [5.124, 1.172, 6.096], [5.323, 3.706, 8.434], [8.865, 1.651, 5.799], [7.66, 2.62, 6.318], [10.136, 1.412, 6.77], [4.755, 1.096, 12.322], [3.891, 0.417, 10.121], [8.237, 4.099, 6.066], [4.528, 6.225, 8.44], [10.016, 9.48, 11.492], [8.641, 9.618, 7.926], [7.549, 8.554, 5.075], [5.564, 1.505, 13.7], [6.772, 0.483, 13.934], [0.167, 6.698, 8.461], [8.772, 8.165, 7.224], [3.753, 8.69, 8.902], [2.907, 9.99, 9.252], [9.89, 0.076, 7.648], [9.246, 3.52, 10.044], [3.1, 3.342, 12.178], [0.75, 8.021, 7.664], [9.742, 7.912, 11.33], [0.601, 10.54, 10.981], [2.434, 0.303, 7.96], [7.205, 8.709, 10.426], [8.107, 7.805, 11.409], [2.254, 4.041, 10.963], [3.473, 4.557, 9.984], [5.025, 7.752, 8.485], [9.002, 6.321, 5.256], [6.115, 1.738, 10.146], [10.246, 2.674, 7.798], [8.523, 3.825, 11.478], [6.013, 2.256, 8.631], [8.766, 2.614, 12.494], [3.163, 4.462, 7.037], [10.403, 2.619, 9.453], [1.396, 5.182, 11.722], [6.22, 9.789, 11.133], [3.552, 1.296, 5.716], [1.809, 5.321, 6.735], [1.403, 0.705, 12.167], [9.44, 5.14, 6.284], [1.423, 5.681, 8.288], [2.34, 0.419, 6.35], [0.19, 5.633, 12.74], [8.935, 7.883, 5.616], [7.305, 10.165, 7.202], [1.624, 9.617, 10.109], [9.325, 5.074, 12.165], [4.047, 4.688, 8.429], [1.264, 8.144, 6.115], [5.156, 1.198, 7.734], [0.493, 4.634, 6.014], [6.22, 7.789, 9.554], [5.281, 0.56, 10.883], [10.371, 1.119, 10.02], [9.471, 5.82, 7.762], [0.996, 1.225, 5.945], [10.416, 8.448, 5.212], [10.532, 7.252, 12.59], [2.024, 6.709, 5.868], [6.22, 2.295, 5.606], [6.49, 9.203, 6.154], [7.465, 2.416, 7.922], [5.609, 8.139, 7.009], [10.255, 7.179, 9.945], [2.268, 9.375, 5.828], [1.355, 3.165, 9.96], [5.518, 10.246, 5.419], [6.243, 5.461, 23.445], [2.11, 8.981, 19.855], [8.728, 10.71, 21.677], [10.203, 3.71, 23.064], [8.586, 8.848, 18.276], [4.81, 8.994, 19.669], [10.011, 5.558, 19.792], [3.478, 3.707, 21.678], [6.246, 8.959, 23.442], [8.725, 3.711, 21.682], [11.45, 3.719, 21.477], [6.246, 1.96, 23.442], [2.131, 5.525, 16.398], [7.613, 5.461, 21.972], [6.203, 10.712, 21.485], [9.694, 2.331, 16.142], [9.777, 7.223, 17.725], [3.478, 7.207, 21.681], [3.803, 1.955, 23.492], [11.498, 1.962, 23.43], [9.805, 10.503, 17.53], [2.364, 5.458, 21.964], [1.556, 1.907, 15.168], [9.057, 8.962, 23.493], [3.802, 5.455, 23.494], [1.951, 10.829, 17.817], [4.542, 10.667, 17.692], [4.806, 1.854, 19.706], [3.386, 1.89, 18.275], [2.368, 8.956, 21.961], [6.199, 7.212, 21.486], [7.299, 5.459, 19.894], [10.07, 9.011, 19.616], [4.867, 5.34, 19.444], [6.019, 3.64, 19.344], [4.283, 7.272, 17.962], [8.371, 1.908, 17.689], [2.368, 1.956, 21.961], [9.058, 1.959, 23.492], [5.983, 3.045, 13.6], [7.362, 8.966, 19.886], [11.112, 10.829, 19.351], [3.617, 5.251, 17.699], [3.803, 8.958, 23.492], [7.119, 1.796, 16.176], [8.727, 7.21, 21.682], [3.48, 10.708, 21.676], [11.251, 7.24, 19.29], [7.561, 3.8, 17.976], [5.338, 6.104, 13.267], [11.496, 5.463, 23.438], [11.225, 3.846, 19.293], [11.498, 8.959, 23.433], [10.204, 7.208, 23.065], [6.198, 3.716, 21.487], [11.451, 7.211, 21.476], [9.056, 5.46, 23.495], [4.948, 3.706, 23.071], [10.204, 10.709, 23.062], [7.615, 1.96, 21.97], [11.454, 10.711, 21.476], [4.95, 10.706, 23.068], [7.245, 10.371, 17.79], [8.617, 5.558, 18.334], [4.636, 3.438, 17.784], [5.821, 7.151, 19.393], [4.95, 7.206, 23.071], [7.616, 8.961, 21.97], [5.978, 10.661, 19.425], [1.756, 7.848, 17.617], [2.075, 3.399, 17.763], [3.294, 9.004, 18.246], [1.317, 7.257, 15.528], [5.914, 8.412, 15.43], [5.951, 10.461, 15.963], [10.09, 2.07, 19.141], [1.344, 9.453, 15.435], [9.629, 10.679, 14.6], [2.078, 1.94, 19.863], [4.408, 1.137, 14.789], [5.282, 4.389, 12.143], [2.087, 5.531, 19.512], [8.363, 1.874, 14.371], [10.162, 4.427, 17.607], [7.028, 4.291, 11.168], [0.449, 5.356, 14.314], [3.191, 7.492, 14.686], [7.347, 1.836, 19.672], [11.336, 3.866, 15.934], [2.692, 1.588, 13.402], [4.92, 6.926, 14.89], [7.278, 7.204, 17.982], [4.908, 5.554, 16.133], [10.902, 0.429, 15.84]]}, "run_times": ["melt and quench of 2 cells with the learned potential PET-MAD, 64 runs (166 atoms): 3,004 to 6,030 s each on 4 vCPUs (AMD EPYC).", "r²SCAN relaxation, 127 runs (166 atoms): 113 to 1,209 s each on 16 vCPUs (AMD EPYC, Intel Xeon).", "HSE06 single point, 4 runs (166 atoms): 428 to 587 s each on 16 vCPUs (AMD EPYC)."]}